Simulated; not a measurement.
{"series": "B on Mg's site in different crystals", "what_changes": "the host, in order of its band gap", "about": "These values are gathered from the members' own records, and the series may have further members that aren't given here. A pair of members is compared in the methods that have both. The methods disagree on it if two put it in opposite orders, each by more than any stated margin, and it's otherwise too close to tell if one is within that margin. Signs are counted likewise. A percentage is null where the mean size is within the margin. Agreement between methods doesn't show that they're right.", "quantities": [{"quantity": "the donor level, at which it stops being positive, in eV below the conduction-band bottom", "methods_and_checks": ["Each member is one guest atom in a supercell at one k-point, corrected for the cell's size, and usually by a larger cell in r²SCAN, which in narrow gaps has four. With VASP its structures were searched for in PBEsol and relaxed in r²SCAN, with rVV10 where that is named. The hybrids HSE06 and DD-RSH-CAM, in our DFT code, start mainly from those and from each other's, and r²SCAN's levels are set against HSE06's band edges, so the three aren't independent. Spin–orbit coupling is left out. Where an element has several sites, members may be on different ones. A value that isn't settled is left out, and the members' own records have further doubts. On 104 measured levels r²SCAN was 14% of the gap off on average, which passed our mark. It missed on 3d metals on a site and in Ge. On 105 measured levels HSE06 was 13% of the gap off on average, which passed our mark. It missed on 3d metals on a site, on interstitials and in Ge. On 98 measured levels DD-RSH-CAM was 16% of the gap off on average, which passed our mark. It missed on 3d metals on a site, on interstitials, in Ge, on single acceptors, on interstitial hydrogen and on 3d metals. The tests of the method as it's run here weren't blind: the calculation, and our rules for which values count, were refined after results on those cases had been seen, though nothing was fitted to them. In earlier blind tests against measurement, all three passed our mark on hydrogen and missed it on single donors, and r²SCAN passed it on 3d metals and missed it on single acceptors. A level in the gap is never negative, so the tally of signs says nothing here."], "members": [{"member": "MgZn7Se8 (F-43m)", "note": "It is (+1/−1) in DD-RSH-CAM. A hydrogen-like model gives it in r²SCAN and HSE06.", "r²SCAN": 0.02, "HSE06": 0.02, "DD-RSH-CAM": 0.03}, {"member": "MgZn3Se4 (P-43m)", "note": "It is (+1/−1) in DD-RSH-CAM. A hydrogen-like model gives it in r²SCAN and HSE06.", "r²SCAN": 0.03, "HSE06": 0.03, "DD-RSH-CAM": 0.11}, {"member": "Mg3CdTe4 (P-43m)", "note": "It is (+1/−1) in HSE06 and DD-RSH-CAM. It isn't settled in r²SCAN+rVV10.", "HSE06": 0.38, "DD-RSH-CAM": 0.67}, {"member": "MgZnSe2 (P-4m2)", "note": "It is (+1/−1) in r²SCAN+rVV10 and DD-RSH-CAM. A hydrogen-like model gives it in HSE06.", "r²SCAN+rVV10": 0.07, "HSE06": 0.04, "DD-RSH-CAM": 0.26}, {"member": "MgZnO2 (Pmc2_1)", "note": "A hydrogen-like model gives it in each method.", "r²SCAN": 0.08, "HSE06": 0.08, "DD-RSH-CAM": 0.08}, {"member": "MgO (Fm-3m)", "r²SCAN": 1.02, "HSE06": 0.83, "DD-RSH-CAM": 1.27}, {"member": "MgAl2O4 (Fd-3m)", "note": "It is (+1/−1) in DD-RSH-CAM. It isn't settled in r²SCAN.", "HSE06": 0.42, "DD-RSH-CAM": 0.95}, {"member": "MgF2 (P4_2/mnm)", "r²SCAN": 2.18, "HSE06": 1.77, "DD-RSH-CAM": 2.94}], "agreement": {"margin": 0.05, "all methods": {"on_each_member's_sign": {"agree": 5, "disagree": 0, "too_close_to_tell": 3}, "on_each_pair's_order": {"agree": 21, "disagree": 0, "too_close_to_tell": 7}}, "DD-RSH-CAM against HSE06": {"on_each_member's_sign": {"agree": 5, "disagree": 0, "too_close_to_tell": 3}, "on_each_pair's_order": {"agree": 21, "disagree": 0, "too_close_to_tell": 7}, "mean_difference": 0.343, "mean_absolute_difference_as_percent_of_the_mean_size": 76.8, "mean_absolute_difference_in_changes_between_members_as_percent_of_their_mean_size": 67.5}, "r²SCAN against HSE06": {"on_each_member's_sign": {"agree": 3, "disagree": 0, "too_close_to_tell": 2}, "on_each_pair's_order": {"agree": 8, "disagree": 0, "too_close_to_tell": 2}, "mean_difference": 0.12, "mean_absolute_difference_as_percent_of_the_mean_size": 22.0, "mean_absolute_difference_in_changes_between_members_as_percent_of_their_mean_size": 23.5}}}, {"quantity": "the acceptor level, at which it turns negative, in eV above the valence-band top", "methods_and_checks": ["Each member is one guest atom in a supercell at one k-point, corrected for the cell's size, and usually by a larger cell in r²SCAN, which in narrow gaps has four. With VASP its structures were searched for in PBEsol and relaxed in r²SCAN, with rVV10 where that is named. The hybrids HSE06 and DD-RSH-CAM, in our DFT code, start mainly from those and from each other's, and r²SCAN's levels are set against HSE06's band edges, so the three aren't independent. Spin–orbit coupling is left out. Where an element has several sites, members may be on different ones. A value that isn't settled is left out, and the members' own records have further doubts. On 104 measured levels r²SCAN was 14% of the gap off on average, which passed our mark. It missed on 3d metals on a site and in Ge. On 105 measured levels HSE06 was 13% of the gap off on average, which passed our mark. It missed on 3d metals on a site, on interstitials and in Ge. On 98 measured levels DD-RSH-CAM was 16% of the gap off on average, which passed our mark. It missed on 3d metals on a site, on interstitials, in Ge, on single acceptors, on interstitial hydrogen and on 3d metals. The tests of the method as it's run here weren't blind: the calculation, and our rules for which values count, were refined after results on those cases had been seen, though nothing was fitted to them. In earlier blind tests against measurement, all three passed our mark on hydrogen and missed it on single donors, and r²SCAN passed it on 3d metals and missed it on single acceptors. A level in the gap is never negative, so the tally of signs says nothing here."], "members": [{"member": "MgZn7Se8 (F-43m)", "note": "It is (+1/−1) in DD-RSH-CAM. None was found in r²SCAN and HSE06.", "DD-RSH-CAM": 3.17}, {"member": "MgZn3Se4 (P-43m)", "note": "It is (+1/−1) in DD-RSH-CAM. None was found in r²SCAN and HSE06.", "DD-RSH-CAM": 3.27}, {"member": "Mg3CdTe4 (P-43m)", "note": "It is (+1/−1) in HSE06 and DD-RSH-CAM. It isn't settled in r²SCAN+rVV10.", "HSE06": 2.37, "DD-RSH-CAM": 2.69}, {"member": "MgZnSe2 (P-4m2)", "note": "It is (+1/−1) in r²SCAN+rVV10 and DD-RSH-CAM. None was found in HSE06.", "r²SCAN+rVV10": 2.88, "DD-RSH-CAM": 3.49}, {"member": "MgZnO2 (Pmc2_1)", "note": "None is counted, though there may be one, in each method."}, {"member": "MgO (Fm-3m)", "r²SCAN": 6.27, "HSE06": 6.24, "DD-RSH-CAM": 7.64}, {"member": "MgAl2O4 (Fd-3m)", "note": "It is (+1/−1) in DD-RSH-CAM. None is counted, though there may be one, in r²SCAN.", "HSE06": 6.79, "DD-RSH-CAM": 8.28}, {"member": "MgF2 (P4_2/mnm)", "r²SCAN": 8.19, "HSE06": 8.16, "DD-RSH-CAM": 11.65}], "agreement": {"margin": 0.05, "all methods": {"on_each_member's_sign": {"agree": 5, "disagree": 0}, "on_each_pair's_order": {"agree": 6, "disagree": 0}}, "HSE06 against DD-RSH-CAM": {"on_each_member's_sign": {"agree": 4, "disagree": 0}, "on_each_pair's_order": {"agree": 6, "disagree": 0}, "mean_difference": -1.67, "mean_absolute_difference_as_percent_of_the_mean_size": 22.1, "mean_absolute_difference_in_changes_between_members_as_percent_of_their_mean_size": 34.9}, "r²SCAN against DD-RSH-CAM": {"on_each_member's_sign": {"agree": 2, "disagree": 0}, "on_each_pair's_order": {"agree": 1, "disagree": 0}, "mean_difference": -2.42, "mean_absolute_difference_as_percent_of_the_mean_size": 25.0, "mean_absolute_difference_in_changes_between_members_as_percent_of_their_mean_size": 52.1}}}, {"quantity": "formation energy from the elements at 0 K, with the Fermi level in mid-gap, in eV", "methods_and_checks": ["The guest comes from its element at 0 K, and any atom that it replaces returns to its own, so no compound limits their chemical potentials. The Fermi level is in the middle of HSE06's gap, and each method has its own lowest charge there. The elements have r²SCAN's structures and magnetic orders in each method, but for weak moments and moves worth under 0.05 eV, and any change that r²SCAN found in a larger supercell is added in each. Unless it's noted otherwise, the r²SCAN and rev-vdW-DF2 values are VASP's, shifted by our DFT code's difference from it on single points in r²SCAN. The HSE06 value comes from the same code and supercells as its levels, with no dispersion forces. The rev-vdW-DF2 value comes from single points in VASP on r²SCAN's structures and spins, at each charge within 0.5 eV of the lowest in r²SCAN. HSE06's and rev-vdW-DF2's formation energies haven't been checked against measurements."], "members": [{"member": "MgZn7Se8 (F-43m)", "r²SCAN": 3.52, "HSE06": 3.28, "rev-vdW-DF2": 3.06}, {"member": "MgZn3Se4 (P-43m)", "r²SCAN": 3.63, "HSE06": 3.39, "rev-vdW-DF2": 3.14}, {"member": "Mg3CdTe4 (P-43m)", "HSE06": 4.04}, {"member": "MgZnSe2 (P-4m2)", "r²SCAN+rVV10": 3.71, "HSE06": 3.44, "rev-vdW-DF2": 3.18}, {"member": "MgZnO2 (Pmc2_1)", "r²SCAN": 0.7, "HSE06": 0.43, "rev-vdW-DF2": 0.33}, {"member": "MgO (Fm-3m)", "r²SCAN": 3.61, "HSE06": 3.33, "rev-vdW-DF2": 3.52}, {"member": "MgAl2O4 (Fd-3m)", "r²SCAN": 2.76, "HSE06": 2.59, "rev-vdW-DF2": 2.47}, {"member": "MgF2 (P4_2/mnm)", "note": "The shift of VASP's values is 0.31 eV downwards.", "r²SCAN": 5.28, "HSE06": 4.86, "rev-vdW-DF2": 5.12}], "agreement": {"margin": 0.1, "all methods": {"on_each_member's_sign": {"agree": 7, "disagree": 0}, "on_each_pair's_order": {"agree": 16, "disagree": 1, "too_close_to_tell": 4}}, "rev-vdW-DF2 against HSE06": {"on_each_member's_sign": {"agree": 7, "disagree": 0}, "on_each_pair's_order": {"agree": 16, "disagree": 1, "too_close_to_tell": 4}, "mean_difference": -0.0714, "mean_absolute_difference_as_percent_of_the_mean_size": 6.6, "mean_absolute_difference_in_changes_between_members_as_percent_of_their_mean_size": 17.0}, "r²SCAN against HSE06": {"on_each_member's_sign": {"agree": 6, "disagree": 0}, "on_each_pair's_order": {"agree": 13, "disagree": 0, "too_close_to_tell": 2}, "mean_difference": 0.27, "mean_absolute_difference_as_percent_of_the_mean_size": 9.1, "mean_absolute_difference_in_changes_between_members_as_percent_of_their_mean_size": 5.7}}}]}